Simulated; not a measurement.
{"formula": "KPuGe2Br8", "space_group": "P-1", "property": "magnetic ground state among collinear orders", "method": {"name": "r²SCAN+rVV10", "program": "dft", "known_error": "On compounds of Ce, Yb and the actinides in our tests, it told rightly whether a magnet has a net moment or is an antiferromagnet in 29 of 41, and gave moments to 30 of 43 that have no magnetic order."}, "notes": ["The moments are spins alone, and a site's is that within a sphere whose radius is about 0.4 of its atom's shortest bond.", "The values with spin–orbit coupling rest on a further run, with no atom moved and the spins started along c. All the others leave it out. A small change in an actinide's spin doesn't show that the coupling matters little.", "A partly filled 5f shell has several states in r²SCAN, and a calculation can end in one that is up to 0.1 eV per atom above the lowest, with another gap and another ranking of the magnetic orders.", "The moments on plutonium are the spins alone, without the orbital moment, which opposes the spin and is usually as large or larger. The real moments on plutonium, and their order, may be quite different, or they may vanish. With five 5f electrons plutonium's real moment is about 1 μB at most, and with six it is zero, so a larger spin here doesn't mean a larger real moment.", "r²SCAN puts the filled 5f levels of plutonium too high and the empty ones too low, so the real gap may be much wider than r²SCAN's, as it was by 1.5 to 2 eV in our tests of three dioxides.", "With spin–orbit coupling a gap in r²SCAN+rVV10 is usually too narrow, so it needn't be nearer the real one than the gap without."], "caution": "Some of these results are doubtful; see the notes after them.", "structure": {"cell": {"a": 6.415, "b": 7.1, "c": 9.002, "alpha": 85.32, "beta": 87.23, "gamma": 88.43}, "sites": [["K", "1a", 0, 0, 0], ["Pu", "1b", 0, 0, 0.5], ["Ge", "2i", 0.479, 0.474, 0.2483], ["Br", "2i", 0.2489, 0.8261, 0.275], ["Br", "2i", 0.2455, 0.3415, 0.4766], ["Br", "2i", 0.2744, 0.856, 0.7267], ["Br", "2i", 0.2567, 0.3728, 0.055]], "relaxed_in": "r²SCAN+rVV10", "starting_structure": "a calculated one from the Alexandria database"}, "values": {"magnetic_order": "ferromagnetic", "kind_of_order_is_decided_in_this_method": false, "net_moment_μB_per_formula_unit": 5.0, "magnetisation_T": 0.14, "site_moments_μB": {"Pu": 4.8}, "with_spin_orbit": {"sizes_of_spin_moments_μB": {"Pu": 4.63}, "net_spin_moment_μB_per_formula_unit": 4.85}, "without_it_on_the_same_k_points": {"sizes_of_spin_moments_μB": {"Pu": 4.8}, "net_spin_moment_μB_per_formula_unit": 5.0}, "list_of_orders": [{"order": "spins opposed in none of the Pu–Pu pairs at 6.42 Å, none at 7.10 Å and all at 9.00 Å", "energy_meV_per_magnetic_atom": -0.5}, {"order": "spins opposed in all of the Pu–Pu pairs at 6.42 Å, all at 7.10 Å and none at 9.00 Å", "energy_meV_per_magnetic_atom": -0.4}, {"order": "spins opposed in all of the Pu–Pu pairs at 6.42 Å, all at 7.10 Å and all at 9.00 Å", "energy_meV_per_magnetic_atom": -0.3}, {"order": "spins opposed in none of the Pu–Pu pairs at 6.42 Å, all at 7.10 Å and none at 9.00 Å", "energy_meV_per_magnetic_atom": -0.1}, {"order": "parallel spins", "energy_meV_per_magnetic_atom": 0}]}, "ground_state": {"method": "r²SCAN+rVV10", "program": "dft", "energy_above_hull_meV_per_atom": 67}, "notes_on_the_results": {"notes": ["By their coarse meshes of k-points, the list's energies can be several meV off.", "The lowest orders that were compared lie within 1 meV per magnetic atom of each other, so in this method the crystal would order only below about 10 K, if at all, unless other pairs of spins couple more strongly.", "The magnetic order is undecided, since the lowest states are too close to rank with confidence. One of them has opposed spins and no net moment, and the values are for another.", "This is the lowest state found from eight collinear starts. The list's distances and energies, per Pu, are from rougher runs with fewer k-points, on the structure relaxed from parallel spins. The differences below zero are too small for those runs to tell, and the lowest had no final run. The list leaves out further states, from 0.0 up."]}}